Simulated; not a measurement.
{"formula": "Ca2MnRhO6", "space_group": "C2/m", "property": "electric field gradients and quadrupole couplings", "method": {"name": "r²SCAN+U (U = 1.7 eV on Mn)", "program": "dft", "known_error": "In our tests on 74 crystals, none a known magnet or with a U, 83 quadrupole couplings lay typically 10% from the measured ones, but small ones can be far off, and in four salts with nearly degenerate d orbitals Fe's Mössbauer splittings were mostly 1.6 to 3 times too large."}, "notes": ["The gradients are for atoms at rest. Vzz is the tensor's principal value of largest size. A coupling is the size of eQVzz/h, for the isotope's tabulated quadrupole moment Q (Stone, IAEA, INDC(NDS)-0833, 2021). A site's number counts its element's sites in the structure's order.", "The gradients are those of the magnetic state, whose order, uneven filling of the orbitals or slight distortion can give a site a gradient or an asymmetry that the structure's symmetry forbids. Where it makes a site's atoms differ, the largest is given. An NQR line leaves out the hyperfine field of that order, which would split it.", "The remaining notes are on the crystal's structure and ground state.", "r²SCAN+U can choose the wrong magnetic order, or give one to a crystal that really has none."], "caution": "Some of these results are doubtful; see the notes after them.", "values": {"sites": {"Ca": {"Vzz_1e21_V_per_m2": -2.82, "asymmetry": 0.46, "isotope": "43Ca", "quadrupole_coupling_size_MHz": 2.78, "highest_NQR_line_MHz": 0.583}, "Mn": {"Vzz_1e21_V_per_m2": 0.19, "asymmetry": 0.3, "Vzz_axis": "towards a neighbouring O", "isotope": "55Mn", "quadrupole_coupling_size_MHz": 1.5, "highest_NQR_line_MHz": 0.443}, "Rh": {"Vzz_1e21_V_per_m2": 2.38, "asymmetry": 0.84}, "O1": {"Vzz_1e21_V_per_m2": 11.1, "asymmetry": 0.02, "isotope": "17O", "quadrupole_coupling_size_MHz": 6.87, "highest_NQR_line_MHz": 2.06}, "O2": {"Vzz_1e21_V_per_m2": 11.2, "asymmetry": 0.15, "isotope": "17O", "quadrupole_coupling_size_MHz": 6.96, "highest_NQR_line_MHz": 2.08}}}, "structure": {"cell": {"a": 9.292, "b": 5.331, "c": 5.415, "beta": 125.81}, "sites": [["Ca", "4i", 0.2504, 0, 0.7383], ["Mn", "2a", 0, 0, 0], ["Rh", "2d", 0, 0.5, 0.5], ["O", "4i", 0.2434, 0, 0.1512], ["O", "8j", 0.0519, 0.2451, 0.296]], "relaxed_in": "r²SCAN+U (U = 1.7 eV on Mn)", "starting_structure": "a calculated one from the Alexandria database"}, "ground_state": {"method": "r²SCAN+U", "program": "dft", "energy_above_hull_meV_per_atom": 61, "magnetic_order": "ferromagnetic"}, "notes_on_the_results": {"notes": ["By Löwdin's projections, Mn's d orbitals hold 5.00 electrons, and dxy + dx²−y² − (dxz + dyz)/2 − dz² is +0.01, with z along the axis of Vzz. These counts move charge from anions to cations, so they compare only between sites with like neighbours, and to about 0.03 electron. A positive imbalance makes Vzz more positive, but uneven p orbitals, which aren't counted, often outweigh it.", "At Ca, Rh, O1 and O2, a coarser mesh of k-points may change the gradient by up to a quarter, or by 0.04 × 10²¹ V/m² where it is small.", "Where the asymmetry is near 1, Vzz's sign and axis say little.", "The remaining notes are on the crystal's structure and ground state.", "Another structure of this formula, one from OQMD in space group P2_1/m, lies 25 meV per atom below the crystal.", "The electrons with a U may settle in several states, and this is the lowest that a search found in this cell.", "The crystal comes out as a metal with its U, which suits insulators: a U favours moments, and an order of charges or orbitals that would open a gap can be missed.", "The ground state leaves out spin–orbit coupling, which is strong on Rh, and can change or remove the moments, and with them the order and any gap."]}, "run_times": {"this_property": ["r²SCAN+U single point with electric field gradients, 2 runs (10 atoms, spin-polarised): 66 s (12×12×12 k-mesh) and 2.1 min (3,840 k-points) on 16 vCPUs (AMD EPYC).", "r²SCAN+U single point (10 atoms, 800 k-points, spin-polarised): 31 s on 16 vCPUs (AMD EPYC).", "Together these used 60 vCPU-minutes."]}}